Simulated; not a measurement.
{"formula": "CdGaSbS", "space_group": "R3m", "property": "point defect", "of": {"defect": "Si on Ga's site"}, "method": {"name": "HSE06 supercell at one k-point, with the atoms held where r²SCAN+rVV10 left them after a search in PBEsol, and corrected for its size", "program": "VASP 6.6.1, with our DFT code for the band gap and the permittivities, and pydefect 0.10.1 for the correction", "known_error": "Twenty donors' levels were 0.13 eV from measured ones on average, but the eight deeper than 0.1 eV were 0.3 off and the worst 1.2."}, "notes": ["Charges from +1 to −1 were calculated, in a supercell of 48 atoms whose images lie 11.2 Å apart. There, at one mean-value k-point, away from Γ, VASP relaxed eleven defect structures with PBEsol, and then, with r²SCAN+rVV10, the best at each charge that the defect held. A relaxation stops, often at its first step in the second functional, once it is predicted to gain under 4 meV more in the first or 8 meV in the second, and that gain is counted. One that runs out of steps may have up to 50 meV left. The size correction (after Kumagai and Oba) uses a static permittivity of 11.7 to 12.4 by axis.", "Only the nearest neighbours are listed, so longer bonds may be left out.", "A shallow level's depth isn't the hybrid's own, since the model takes its mass and permittivity from the study in r²SCAN.", "The remaining notes are on the crystal's structure and ground state.", "Without spin–orbit coupling, a narrow gap in r²SCAN+rVV10 of a compound of Sb, Te, Hg or Tl can be too wide as well as too narrow.", "With spin–orbit coupling a gap in r²SCAN+rVV10 is usually too narrow, so it needn't be nearer the real one than the gap without."], "caution": "Some of these results are doubtful; see the notes after them.", "values": {"host_band_gap_eV": 0.91, "stable_charges": [1, 0], "transition_levels": [{"charges": "+1/0", "above_valence_band_eV": 0.9, "below_conduction_band_eV": 0.01, "kind": "shallow donor"}]}, "structure": {"cell": {"a": 4.239, "c": 20.65}, "sites": [["Cd", "3a", 0, 0, 0], ["Ga", "3a", 0, 0, 0.489], ["Sb", "3a", 0, 0, 0.8655], ["S", "3a", 0, 0, 0.3762]], "relaxed_in": "r²SCAN+rVV10", "starting_structure": "a calculated one, made by putting other elements into a structure from the Materials Project or the Crystallography Open Database and relaxing it with the learned potential PET-OMat"}, "ground_state": {"method": "r²SCAN+rVV10", "program": "our DFT code", "energy_above_hull_meV_per_atom": 14, "magnetic_order": "none"}, "repeats": [{"of": "the study of a defect in HSE06", "report": ["Our DFT code repeated one HSE06 run for each charge that counts, on the structure that was picked from VASP's runs, with its own PAW files. Counting from the valence-band top, it has (+1/0) shallow, about 0.013 eV from the conduction-band bottom by a hydrogen-like model (shallow, about 0.013 eV from the conduction-band bottom by a hydrogen-like model). VASP's values are in brackets. Any hydrogen-like estimate comes from our DFT code's own mass. The gap, the step from the supercell's k-point to the true valence-band top and the permittivity weren't repeated. Our DFT code's orbitals weren't examined, so VASP's runs decide which states count. A shallow level is a hydrogen-like estimate, and the search for a deeper state wasn't repeated.", "VASP finds no acceptor level, and the states that our DFT code repeated give none.", "The repeat doesn't remove any doubt that the notes give."], "run_times": {"this_calculation": ["Our DFT code, HSE06 single point, 2 runs (48 atoms, 1 k-point): 37 s and 84 s (charged cell) on 16 vCPUs.", "pydefect, finite-size charge corrections: 2 s on 4 vCPUs (AMD EPYC).", "Our DFT code, r²SCAN+rVV10 single point with band energies (4 atoms, 196 k-points, bands at 26 k-points): 11 s on 4 vCPUs (Intel Xeon).", "Together these used 33 vCPU-minutes."]}}], "notes_on_the_results": {"notes": ["VASP then ran HSE06 on two of the defect's structures and on the perfect cell, with the atoms held. Those are the states that were stable in r²SCAN or might become so, and the hybrid hasn't tested any other charge. The valence-band top is the perfect cell's highest level, moved by r²SCAN's step from its k-point to the true top, and the gap of 0.9 eV is HSE06's by our DFT code. These values leave out spin–orbit coupling, which narrows the ground state's gap by 0.20 eV.", "As the Fermi level rises through the gap, the defect's charge goes from +1 to 0. (+1/0) is shallow: no deeper state of its electron was found, and a hydrogen-like model with a calculated band mass of 0.14 free-electron masses binds it by roughly 0.013 eV. No negative state was found to be stable in the gap.", "Counting from the valence-band top, the study from r²SCAN+rVV10's energies, in the same gap, has (+1/0) shallow, about 0.013 eV from the conduction-band bottom by a hydrogen-like model.", "At a charge of +1, it has 1 S at 2.18 Å and 3 Sb at 2.58 Å, where Ga had 1 S at 2.33 Å and 3 Sb at 2.60 Å.", "In HSE06 some of the charge is in a band at a charge of 0, so that state is left out.", "At a charge of −1 the extra electrons spread widely from each of the search's usual starting structures that settled in PBEsol, whose conduction band lies too low. So four distorted starting structures were relaxed again at a k-point where that band lies 0.45 eV higher. The lowest structure that kept those electrons localised was relaxed in r²SCAN+rVV10 at the usual k-point, but gave no such state there. A DX centre isn't ruled out.", "These further numbers aren't settled. A state at a charge of 0 isn't counted, since some of the charge is in a band. If it is counted, then by HSE06's own states, at +1 and 0, (+1/0) lies 0.52 eV inside the conduction band. The energy of so spread an electron depends on the cell. At its one k-point, the perfect crystal's lowest empty level lies 0.79 eV above the conduction-band bottom, and the electron gains up to 0.10 eV by exchange with itself."]}, "run_times": {"this_property": ["Our DFT code, r²SCAN single point, 2 runs (4 atoms): 6 s (108 k-points) and 8 s (392 k-points) on 4 vCPUs (AMD EPYC).", "Our DFT code, r²SCAN single point with band energies, 4 runs (4 atoms): from 5 s (196 k-points, bands at 4 k-points) to 13 s (242 k-points, bands at 150 k-points) on 4 vCPUs (AMD EPYC), summing to 32 s.", "Our DFT code, HSE06 single point with band energies (4 atoms, 196 k-points, bands at 1 k-point): 36 s on 16 vCPUs (AMD EPYC).", "Our DFT code, r²SCAN DFPT Γ-point phonons, permittivity and Born charges with their ground state (4 atoms, 392 k-points, further k-points of its own for the field's response): 1.7 min on 4 vCPUs (AMD EPYC).", "pydefect, finite-size charge corrections, 12 runs: 1 to 3 s each on 4 vCPUs (AMD EPYC), summing to 19 s.", "Its runs, timed or not, include those on the perfect crystal, and the semilocal search for the defect's structures."]}}